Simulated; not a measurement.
{"material": "amorphous Hf₅₆Si₂₆La₁₈ oxide", "nominal_atomic_percent": {"Hf": 19.24, "La": 6.19, "O": 65.64, "Si": 8.93}, "how_its_cells_were_made": "The learned potential PET-MAD-S 1.6 cooled 6 melts of about 98 atoms (starting temperature 4200 to 4500 K) at 93 to 99 K/ps, with its pressure corrected to DFT's, to 45% of their starting temperature, and then to 300 K in a few ps. VASP, in r²SCAN+rVV10 without spin, then relaxed each glass's atoms and volume at 0 K. Springs kept the hot anions from pairing. So fast a quench leaves more disorder than a real glass has, and the composition may really crystallise or unmix.", "cell": "Number 4 of 6. One cell's values scatter about the glass's.", "atoms_in_the_cell": {"Hf": 19, "La": 6, "O": 65, "Si": 9}, "structure": {"method": "A learned potential's quench, last relaxed in r²SCAN+rVV10 by our DFT code.", "cubic_cell_side_angstrom": 10.869, "positions_angstrom": {"Hf": [[5.15, 8.9, 4.18], [10.6, 2.39, 5.39], [8.18, 2.56, 8.11], [3.23, 3.77, 4.68], [1.91, 2.21, 7.69], [0.09, 0.5, 2.18], [10.41, 2.88, 10.47], [6.41, 0.33, 9.38], [1.93, 7.58, 4.62], [1.82, 0.11, 4.89], [7.47, 0.35, 5.76], [6.33, 5.55, 4.64], [7.23, 10.7, 2.31], [3.93, 5.8, 2.0], [8.45, 2.69, 2.73], [2.23, 8.34, 8.44], [1.02, 5.48, 7.14], [10.0, 10.61, 8.0], [9.58, 8.98, 4.52]], "La": [[0.44, 5.04, 2.28], [6.85, 4.4, 10.69], [9.8, 6.42, 10.0], [4.98, 8.92, 0.62], [5.42, 6.69, 7.67], [2.81, 2.22, 1.15]], "O": [[3.95, 8.93, 7.56], [5.8, 6.39, 1.01], [5.49, 7.26, 5.39], [1.89, 7.31, 6.66], [0.11, 7.41, 3.52], [2.87, 5.22, 0.26], [1.49, 2.24, 9.62], [9.05, 8.99, 9.19], [10.65, 0.69, 4.25], [6.54, 1.91, 1.9], [3.2, 9.2, 4.64], [6.5, 10.7, 0.38], [0.73, 9.53, 8.35], [9.0, 0.9, 1.9], [4.54, 7.76, 2.67], [2.96, 0.32, 6.62], [2.0, 0.71, 2.97], [7.61, 1.26, 4.04], [7.77, 0.33, 7.92], [7.41, 6.75, 9.42], [6.42, 2.43, 6.89], [0.4, 2.38, 1.42], [7.27, 8.58, 1.53], [6.9, 2.23, 9.64], [4.97, 4.58, 6.03], [9.92, 3.54, 3.85], [2.29, 6.56, 2.87], [6.83, 3.9, 3.37], [4.52, 2.43, 3.74], [3.7, 6.75, 9.18], [1.64, 9.13, 1.98], [7.56, 9.61, 4.24], [0.1, 7.23, 0.94], [0.4, 3.53, 7.02], [7.74, 7.85, 7.23], [0.26, 4.66, 10.78], [9.21, 7.22, 5.22], [2.45, 3.94, 2.8], [9.95, 6.16, 7.43], [1.85, 2.3, 5.19], [4.88, 3.79, 1.46], [0.73, 10.78, 0.32], [3.75, 2.77, 7.07], [5.52, 10.41, 6.0], [10.0, 9.41, 2.46], [9.2, 10.08, 6.18], [3.39, 10.83, 0.7], [1.83, 5.26, 5.27], [8.37, 6.06, 1.05], [2.57, 8.78, 10.41], [0.5, 0.89, 6.85], [7.57, 5.43, 6.3], [5.57, 4.37, 8.53], [4.55, 5.18, 3.75], [7.2, 6.69, 3.32], [0.72, 9.26, 5.03], [5.36, 10.29, 2.8], [1.24, 6.57, 9.1], [2.38, 4.56, 8.4], [6.28, 9.04, 9.11], [8.88, 1.98, 6.28], [4.67, 0.41, 8.51], [8.94, 4.04, 9.22], [8.83, 3.4, 0.93], [9.71, 1.48, 9.06]], "Si": [[2.56, 5.65, 9.61], [7.67, 8.26, 8.85], [5.61, 2.97, 2.69], [5.21, 3.46, 7.22], [4.31, 10.47, 7.14], [8.65, 6.62, 6.58], [7.22, 6.97, 1.73], [0.26, 8.25, 2.11], [2.06, 9.92, 0.56]]}}, "density": {"method": "The volume that VASP's r²SCAN+rVV10 gave after the learned potential's quench.", "known_error": "It was 4% from the measured density (root mean square) in 45 oxide glasses and dense films.", "g_per_cm3": 7.14}, "thermal_conductivity": {"method": "Calculated by the harmonic theory of Allen and Feldman, in r²SCAN+rVV10 without spin, by our plane-wave PAW DFT code. That relaxed the cell's atoms again at its volume, to 0.003 eV/Å, and found its force constants by perturbation theory, at 500 eV and Γ. They were interpolated to 4×4×4 wavevectors, with the long-ranged forces of the Born charges. A mode's diffusivity sums its couplings to the others by the heat flux, and we gave that sum's delta function a Gaussian's standard deviation of 1.2 meV, which is four spacings of the lower half of the modes. The modes have Bose–Einstein statistics, and the structure is frozen at every temperature. Anharmonicity, the long free paths of sound waves, any electrons' heat and a film's interfaces are left out.", "known_error": "It usually reads low, and it failed its check on films. For about 55 bulk oxide glasses at room temperature, it gave a median 0.8 of the measured value, and 0.65 to 1.1 for eight in ten. About a quarter of those were measured as diffusivities, which we multiplied by our own heat capacities. For 19 oxide and nitride films the median was 0.8 too, but that range was 0.5 to 1.6, and it predicted the changes between one laboratory's films no better than assuming none. In–Zn and In–Ga–Zn oxides read 0.45 to 0.75, and no oxide of Hf or Zr could be checked. Other temperatures are nearly unchecked, and the cold values can be much lower still, as Si₃N₄'s was at 100 K.", "at_300_k_w_per_m_k": 0.669, "along_x_y_and_z_at_300_k_w_per_m_k": [0.623, 0.681, 0.702], "by_temperature_w_per_m_k": {"100 K": 0.349, "150 K": 0.471, "200 K": 0.559, "250 K": 0.623, "300 K": 0.669, "400 K": 0.728, "500 K": 0.762, "600 K": 0.783}}, "dielectric_response": {"method": "Perturbation theory in r²SCAN+rVV10 by our DFT code, on a shifted 2×2×2 mesh, with the ions' part from the harmonic modes at Γ. One soft mode can dominate that part in a cell.", "known_error": "These weren't themselves checked against measurements. In 356 oxide cells both constants were a median 2% above those of a method in VASP, whose static constant erred by about 25% against measured oxides. That one was 1.6 to 1.8 times too high for five of nine films with much La or Zr, and only 0.4 to 0.6 of the four highest measured constants, those of Nb₂O₅, SrTa₂O₆, LaLuO₃ and a bismuth borate.", "electronic_dielectric_constant": 3.8, "static_dielectric_constant": 19.0, "mean_born_charges_e": {"Hf": 4.84, "La": 4.22, "O": -2.27, "Si": 3.36}}, "run_times": ["r²SCAN+rVV10 relaxation, perturbation theory with a field and Allen–Feldman sums in our DFT code (99 atoms): 858 s on 16 vCPUs (AMD EPYC)."]}